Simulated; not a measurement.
{"title": "Selective deposition: binding and first reactions of aniline on TiN(111), with a full layer of NH in the places of the next N", "series": [{"series": "Selective deposition: aniline on each surface", "what_changes": "the surface"}, {"series": "Selective deposition: each inhibitor on TiN(111), with a full layer of NH in the places of the next N", "what_changes": "the inhibitor"}], "method": {"slab": "The slab was cut from the bulk crystal, with 7 atomic layers, of which 4 are Ti. The lowest 3 are held at the bulk's places. A held layer of O covers its back. For this record DFT relaxed all but the 48 held atoms of the slab's 120 (Ti₄₈N₄₈H₁₂O₁₂), in a periodic cell of 10.35 by 10.35 Å at 120° (0.93 nm²) that is 30 Å high.", "dft": "Plane-wave PAW DFT, with a cutoff of 540 eV (around which the plane waves fade out), a 3×3 mesh of k-points shifted from Γ by 0.5 and 0.5 of a step, Gaussian smearing of 0.2 eV and a dipole correction. Each gas is one molecule in a box, at the same cutoff. Structures were converged on r²SCAN+rVV10's own forces, to 0.03 eV/Å unless a doubt says otherwise, by our optimiser, in which a learned potential only chooses the next point. Each energy is then a single point with a search for lower electronic states, magnetic ones included. The values in optB88-vdW, rev-vdW-DF2 and RPBE are such single points on r²SCAN+rVV10's structures, and not those methods' own minima or saddles. RPBE has no dispersion term, so can put a state that dispersion binds, as it does a large adsorbed molecule, far too high. The values on a finer k-mesh are single points on the same structures.", "search_for_poses": "Poses of the whole molecule were proposed by the learned potential PET-MAD-S 1.6.0 and another learned potential, from 240 starts and by brief heating. DFT relaxed 6 of the lowest. The bound state is the lowest that stayed whole, of those and of the reactions' own starts, and a lower one may exist.", "search_for_reactions": "None of the sorts of reaction that we search suits this molecule and face, so only its binding was calculated. That doesn't show that it can't react.", "states": "All of these are r²SCAN+rVV10's, unless a key names another method. An atom's number is its place in the cell, and a bonded neighbour is any atom within about 1.3 times the sum of the covalent radii, which at a saddle can be a mere contact. An imaginary wavenumber is from DFT's curvature along a direction that the optimiser's model gave, so its size is a lower limit. Where a molecule has no bound empty level, its LUMO is a state of its box. The dipole is the whole cell's, and is positive where its positive end is on top. Positions are those of the molecule and the atoms that hold it, with the vacuum along +z."}, "known_errors": ["This method's transition states missed our check against measurements: r²SCAN+rVV10 put 18 of 19, mostly of small molecules on silicon and metals, lower against the gas than experiments do, and was off by 0.38 eV on average (76% of their mean size, or 3.7 decades in a rate at 250 °C), and rev-vdW-DF2 by 0.30 eV (59%). A second check judged r²SCAN+rVV10's mean errors by pass marks that we fixed beforehand. Its measurements are mostly of small molecules, and its desorptions mostly of weakly bound ones, near 200 K. The 55 free-energy barriers to desorption from metals were 22% off, mostly too high, which passes, but is no better than guessing one value for all (rev-vdW-DF2 was 30% off, mostly too low, and misses). Without Au and Ag r²SCAN+rVV10's error is 32%, which would miss. The 31 on bare oxides and graphite were 18% off, which passes (rev-vdW-DF2 was 29% off, and misses). The 20 prefactors of desorption were 1.5 decades off, mostly too high, which only just passes, but is no better than guessing one value for all. The 16 free-energy barriers to a first reaction on metals were 26% off, mostly too low, which misses (rev-vdW-DF2 was 26% off, mostly too low, and misses). The 14 free-energy barriers to a layer's decomposition on metals were 51% off, mostly too high, which misses, and is no better than guessing one value for all (rev-vdW-DF2 was 50% off, and misses). The worst was four times too high, in a perfect layer that left its fragments no free site, and 3 more layers gave no value. The 10 chances that a precursor reacts at a collision were 4.2 decades off, too high in 8, which misses, and is no better than guessing one value for all (rev-vdW-DF2 was 4.0 decades off, too high in 8, and misses). About half of those references are our estimates from the dose that saturates a face, whereas the calculation is for its best site. The 12 chances that H₂ or CH₄ reacts at a collision with a metal were 1.6 decades off, too high in 12, which passes (rev-vdW-DF2 was 1.0 decades off, too high in 10, and passes). The 43 full layers' densities were 27% off, which misses. On metals the outcome was right for 42 of 43 molecules that react on heating, and 18 of 27 that leave whole, which misses. Another 5 of its slowest cases hadn't ended. No rate was checked for a precursor of Mo, Ru or Hf, on a native oxide, or for any precursor on a layer.", "In r²SCAN+rVV10, 39 bound states moved by 0.02 eV on average (1% of the binding), and by 0.2 eV at most. The tops of 34 fastest reactions moved by 0.11 eV (11% of the barrier): four were lower by 0.1 to 0.5 eV, and three were higher, the worst by 0.8 and 1.2 eV. Once a slower reaction's top fell by 0.5 eV, which made it the fastest. Both searches share their potentials and their rules for sites, so they can miss the same path.", "Outside the rates, energies are electronic ones, extrapolated to no smearing, with no zero-point, thermal or entropy terms and no spin–orbit coupling. They hold for this slab and coverage, and the slab's size wasn't varied for this case.", "The face is one ideal slab, without steps, defects or impurities other than any that its description names, and it carries one such molecule in each cell.", "These are calculated steps on ideal slabs, and no forecast of whether or where a film grows, even where the methods agree. A rule that we built on such steps called 22 of 50 published cases of selective deposition rightly (44%), where always saying “no selectivity” gets 25."], "doubts": ["The full, ordered layer is an idealised ending."], "binding": {"value": {"quantity": "adsorption energy, which is negative where it binds. With its sign turned it's the barrier to desorption, if none lies in the way of adsorption", "eV": {"r²SCAN+rVV10": -0.6, "optB88-vdW": -0.66, "rev-vdW-DF2": -0.5, "RPBE": 0.32, "r²SCAN+rVV10 on a finer k-mesh": -0.6}, "agreement": "The slab's 3 methods with dispersion agree on the sign, and span 0.16 eV, or 27% of r²SCAN+rVV10's value. RPBE, without dispersion, has the opposite sign to r²SCAN+rVV10."}, "relaxed_poses_above_the_lowest_in_r²SCAN+rVV10_eV": "0.00, 0.00, 0.04, 0.04, 0.04, 0.04. These are the relaxations' own energies, before any search for a lower magnetic state.", "held_by": "no bond or hydrogen bond, going by distances", "shortest_distances_Å": {"its C to the face's H": 2.58}, "states": {"the surface alone": {"bonded_neighbours_Å": {"H86": "N85 1.01", "H88": "N87 1.01"}, "bader_charges_e": {"H86": 0.35, "H88": 0.35}, "work_function_eV": 2.49, "dipole_e_Å": 1.76}, "the free molecule": {"bonded_neighbours_Å": {"N121": "H128 1.01, H129 1.01, C122 1.39", "C123": "H130 1.08, C124 1.39, C122 1.40", "C127": "H134 1.08, C126 1.39, C122 1.40"}, "bader_charges_e": {"N121": -1.15, "C123": -0.02, "C127": -0.02}, "homo_lumo_gap_eV": {"r²SCAN+rVV10": 4.29}}, "the bound molecule": {"bonded_neighbours_Å": {"H86": "N85 1.01", "H88": "N87 1.01", "N121": "H129 1.01, H128 1.01, C122 1.39", "C123": "H130 1.09, C124 1.39, C122 1.40", "C127": "H134 1.09, C126 1.39, C122 1.40"}, "bader_charges_e": {"H86": 0.35, "H88": 0.35, "N121": -1.14, "C123": -0.03, "C127": -0.03, "sum over the atoms from the gas": 0.01}, "work_function_eV": 2.89, "dipole_e_Å": 1.55}}, "vibrations": {"method": "r²SCAN+rVV10, harmonic, with imaginary wavenumbers written as negative", "moving_atoms": "C6H7N", "zero_point_energy_less_the_reactants_eV": 0.02, "wavenumbers_per_cm": [3610, 3517, 3180, 3159, 3154, 3135, 3134, 1657, 1638, 1617, 1526, 1498, 1378, 1364, 1307, 1196, 1176, 1148, 1076, 1047, 1013, 986, 969, 884, 837, 830, 767, 713, 661, 633, 536, 511, 420, 398, 275, 234, 82, 73, 67, 40, 27, 19]}, "positions_Å": "N85 -2.58 7.46 15.35; H86 -2.43 7.48 16.35; N87 -2.58 10.46 15.35; H88 -2.43 10.44 16.35; N121 -3.34 8.97 18.43; C122 -1.95 8.96 18.55; C123 -1.25 7.75 18.63; C124 0.13 7.75 18.77; C125 0.84 8.95 18.84; C126 0.15 10.15 18.78; C127 -1.23 10.16 18.63; H128 -3.72 9.80 18.01; H129 -3.72 8.14 17.99; H130 -1.79 6.81 18.57; H131 0.66 6.81 18.83; H132 1.92 8.94 18.96; H133 0.68 11.09 18.84; H134 -1.77 11.10 18.58"}, "rates": {"about": "Rates are by transition-state theory, from each named method's energies on r²SCAN+rVV10's structures, with a value for each temperature. The spread is the range of the methods' logarithms. rev-vdW-DF2 and optB88-vdW are close kin, so their agreement shows little. Gases are ideal, with their translation, rigid rotation, symmetry number and spin. Calculated vibrations are r²SCAN+rVV10's harmonic ones, of the whole molecule and of the surface's light atoms that it engages. A small imaginary one counts as real, and any under 50 cm⁻¹ is raised to that. Every site is taken to cover 0.2 nm², to match the calculated one, to ignore its neighbours and to trap each molecule that strikes it while it's empty. Desorption follows from that by detailed balance. “At once” marks a constant over kT/h, about 10¹³ s⁻¹, where this theory fails and no spread is given. Tunnelling, other conformers and a weakly bound molecule's free gliding are left out, so the spread isn't the whole error. These are single steps on an ideal face, and not rates of growth.", "celsius": [150, 250, 350, 450], "gas_pressure_Pa": 10, "log10_collisions_with_a_site_per_second": [4.4, 4.4, 4.3, 4.3], "the_whole_molecule": {"vibrations": "calculated", "entropy_of_adsorption_J_per_mol_K_at_250_C_and_1_bar": -158, "desorption": {"log10_prefactor_per_second_at_250_C": 16.4, "arrhenius_activation_energy_eV_at_250_C": {"r²SCAN+rVV10": 0.49, "rev-vdW-DF2": 0.39, "optB88-vdW": 0.55}, "log10_rate_constant_per_second": {"r²SCAN+rVV10": [10.5, 11.7, 12.4, 12.9], "rev-vdW-DF2": [11.8, 12.7, "at once", "at once"], "optB88-vdW": [9.8, 11.1, 11.9, 12.5], "spread": [2.0, 1.6, null, null]}}, "log10_share_of_sites_taken_if_it_did_not_react": {"r²SCAN+rVV10": [-6.1, -7.3, -8.1, -8.6], "rev-vdW-DF2": [-7.3, -8.3, -8.9, -9.4], "optB88-vdW": [-5.4, -6.7, -7.6, -8.2], "spread": [1.9, 1.6, 1.3, 1.2]}}}, "run_times": ["placing of the adsorbate's starts, by geometry alone: 3 s on 4 vCPUs (AMD EPYC).", "relaxations with a learned potential, and not DFT, 2 runs (134 atoms): 2 to 43 s each on one shared H100.", "anneals by molecular dynamics, and relaxations with a learned potential, and not DFT (134 atoms): 31 s on one shared H100.", "search for poses with the learned potential PET-MAD-S 1.6.0 and D3 (134 atoms): 1,769 s on 16 vCPUs (AMD EPYC).", "r²SCAN+rVV10 relaxation, with the learned potential PET-MAD choosing the steps, 8 runs (120 to 134 atoms): 131 to 454 s each on 16 vCPUs (AMD EPYC, Intel Xeon).", "r²SCAN+rVV10 single point, with a search for lower electronic states, 3 runs (120 to 134 atoms): 715 to 2,477 s each on 16 vCPUs (AMD EPYC, Intel Xeon).", "r²SCAN+rVV10 relaxation of a molecule in the DFT code, with the learned potential PET-MAD choosing the steps (14 atoms): 25 s on 8 vCPUs (AMD EPYC).", "r²SCAN+rVV10 single point of a molecule in the DFT code, with a search for lower electronic states, 2 runs (14 atoms): 39 to 223 s each on 8 vCPUs (AMD EPYC, Intel Xeon).", "r²SCAN+rVV10 force constants by finite differences in the DFT code (134 atoms): 4,583 s on 16 vCPUs (AMD EPYC).", "r²SCAN+rVV10 force constants by finite differences in the DFT code (14 atoms): 373 s on 8 vCPUs (AMD EPYC).", "rev-vdW-DF2 single point, with a search for lower electronic states, 2 runs (120 to 134 atoms): 363 to 447 s each on 16 vCPUs (AMD EPYC, Intel Xeon).", "optB88-vdW single point, with a search for lower electronic states, 2 runs (120 to 134 atoms): 296 to 605 s each on 16 vCPUs (AMD EPYC, Intel Xeon).", "RPBE single point, with a search for lower electronic states, 2 runs (120 to 134 atoms): 362 to 544 s each on 16 vCPUs (AMD EPYC).", "r²SCAN+rVV10 single point, with a search for lower electronic states (120 atoms): 2,193 s on 32 vCPUs (Intel Xeon).", "rev-vdW-DF2 single point of a molecule in the DFT code, with a search for lower electronic states (14 atoms): 20 s on 8 vCPUs (AMD EPYC).", "optB88-vdW single point of a molecule in the DFT code, with a search for lower electronic states (14 atoms): 19 s on 8 vCPUs (AMD EPYC).", "RPBE single point of a molecule in the DFT code, with a search for lower electronic states (14 atoms): 17 s on 8 vCPUs (AMD EPYC).", "r²SCAN+rVV10 single point, with a search for lower electronic states (134 atoms): 910 s on 60 vCPUs (AMD EPYC)."]}